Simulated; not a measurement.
{"formula": "MnSe2", "space_group": "R-3m", "property": "electric field gradients and quadrupole couplings", "method": {"name": "r²SCAN+rVV10", "program": "dft", "known_error": "In our tests on 74 crystals, none a known magnet or with a U, 83 quadrupole couplings lay typically 10% from the measured ones, but small ones can be far off, and in four salts with nearly degenerate d orbitals Fe's Mössbauer splittings were mostly 1.6 to 3 times too large."}, "notes": ["The gradients are for atoms at rest. Vzz is the tensor's principal value of largest size. A coupling is the size of eQVzz/h, for the isotope's tabulated quadrupole moment Q (Stone, IAEA, INDC(NDS)-0833, 2021).", "The gradients are those of the magnetic state, whose order, uneven filling of the orbitals or slight distortion can give a site a gradient or an asymmetry that the structure's symmetry forbids. Where it makes a site's atoms differ, the largest is given. An NQR line leaves out the hyperfine field of that order, which would split it.", "The remaining notes are on the crystal's structure and ground state.", "Without a U, r²SCAN+rVV10 can turn an insulating sulfide or selenide with moments into a metal, as r²SCAN did GaV₄S₈ in our tests, though most such metals had no gap in HSE06 either.", "r²SCAN+rVV10 can give a metal moments that are too large, or that the real one lacks, and can choose the wrong order.", "r²SCAN's large moments on Mn made several metals' volumes over 5% too large in our tests."], "caution": "Some of these results are doubtful; see the notes after them.", "values": {"sites": {"Mn": {"Vzz_1e21_V_per_m2": 0.1, "asymmetry": 0.09, "Vzz_axis": "at 52° to its shortest bond (to Se)", "isotope": "55Mn", "quadrupole_coupling_size_MHz": 0.832, "highest_NQR_line_MHz": 0.249}, "Se": {"Vzz_1e21_V_per_m2": -2.08, "asymmetry": 0.02}}}, "structure": {"cell": {"a": 3.541, "c": 17.81}, "sites": [["Mn", "3a", 0, 0, 0], ["Se", "6c", 0, 0, 0.2545]], "relaxed_in": "r²SCAN+rVV10", "starting_structure": "a calculated one from the Alexandria database"}, "ground_state": {"method": "r²SCAN+rVV10", "program": "dft", "energy_above_hull_meV_per_atom": 6, "magnetic_order": "ferromagnetic"}, "notes_on_the_results": {"notes": ["At Mn, a coarser mesh of k-points changes the gradient by 22%.", "By Löwdin's projections, Mn's d orbitals hold 5.43 electrons, and dxy + dx²−y² − (dxz + dyz)/2 − dz² is +0.01, with z along the axis of Vzz. These counts move charge from anions to cations, so they compare only between sites with like neighbours, and to about 0.03 electron. A positive imbalance makes Vzz more positive, but uneven p orbitals, which aren't counted, often outweigh it.", "At Se, a coarser mesh of k-points may change the gradient by up to a quarter, or by 0.04 × 10²¹ V/m² where it is small.", "The remaining notes are on the crystal's structure and ground state.", "The crystal's relaxation began in space group P-1 with 12 atoms in the primitive cell, and ended within 0.03 Å of the higher symmetry of space group R-3m.", "The crystal lies 6 meV per atom above another structure of this formula, one built by analogy with a form of VSe₂, in space group P-3m1."]}, "run_times": {"this_property": ["r²SCAN+rVV10 single point with electric field gradients, 2 runs (12 atoms, spin-polarised): 3.5 min (378 k-points) and 7.3 min (792 k-points) on 16 vCPUs (Intel Xeon).", "r²SCAN+rVV10 single point (12 atoms, 384 k-points, spin-polarised): 3.0 min on 16 vCPUs (Intel Xeon).", "Together these used 3.7 vCPU-hours."]}}